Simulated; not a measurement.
{"formula": "MgNb2C", "space_group": "P6_3/mmc", "property": "relaxed structure and formation energy", "method": {"name": "r²SCAN", "program": "dft", "known_error": "On alloys and other crystals with few anions or none in our tests, it missed measured formation enthalpies by 0.05 eV per atom and volumes by 1.5% on average. Its competing phases and elements may have used any of our builds. Put on one zero, their energies agreed within 0.13 meV per atom in nine of ten, but about one magnetic run in fifty ended in another state."}, "notes": ["A learned potential took the relaxation's first steps, and DFT finished it. No distortion of lower symmetry was looked for, except any that an order of spins or orbitals brings, so the crystal may be unstable against one.", "The hull is built from a list of measured and predicted phases of these elements, in the same method. Most of those were relaxed by a learned potential and then loosely by DFT, which in a few left the potential's cell as it was.", "In our tests the cohesive energies of 22 transition metals missed by 0.4 eV per atom on average, and a compound carries its elements' errors in proportion.", "The states at the Fermi level are averaged over about 0.1 eV.", "The formation energy is relative to hcp Mg, bcc Nb and graphite.", "Our list of phases has no other structure of this formula, so none was compared."], "structure": {"cell": {"a": 3.146, "c": 14.947}, "sites": [["Mg", "2c", "1/3", "2/3", 0.25], ["Nb", "4f", "1/3", "2/3", 0.5806], ["C", "2a", 0, 0, 0]], "relaxed_in": "r²SCAN", "before_relaxation": {"source": "a calculated one from the Alexandria database", "space_group": "P6_3/mmc", "cell": {"a": 3.168, "c": 14.924}, "sites": [["Mg", "2c", "1/3", "2/3", 0.25], ["Nb", "4f", "1/3", "2/3", 0.5808], ["C", "2a", 0, 0, 0]]}}, "values": {"formation_energy_eV_per_atom": -0.345, "energy_above_hull_meV_per_atom": 98, "cohesive_energy_eV_per_atom": 5.89, "band_gap_eV": 0.0, "states_at_fermi_level_per_eV_per_atom": 0.33, "unenhanced_sommerfeld_coefficient_mJ_per_K2_per_mol_of_atoms": 0.79, "density_g_per_cm3": 5.76, "volume_Å3_per_atom": 16.01, "magnetic_order": "none", "dimensions_of_bonding": 3, "is_polar": false, "nearest_neighbours_Å": {"Nb–C": 2.18, "Mg–Nb": 3.12}, "neighbours": {"Mg": "6 Nb at 3.12 Å and 6 Mg at 3.15 Å [anticuboctahedron]", "Nb": "3 C at 2.18 Å, 9 Nb (3 at 3.02 and 6 at 3.15 Å) and 3 Mg at 3.12 Å", "C": "6 Nb at 2.18 Å [CNb₆ octahedron]"}, "lowest_mixture_of_other_formulas": [{"formula": "Nb2C", "space_group": "Pnma", "share_of_atoms": 0.75, "formation_energy_eV_per_atom": -0.591, "structure_is_from": "the Materials Project"}, {"formula": "Mg", "share_of_atoms": 0.25}], "energy_above_that_mixture_meV_per_atom": 98}, "notes_on_the_results": {"notes": ["Through its 3 C, Nb shares edges with 3 Nb, and corners with 9 Nb (Nb–C–Nb 92 to 180°). That count leaves out Mg.", "No lower state came from starting with parallel spins."]}, "run_times": {"relaxation_and_ground_state": ["The learned potential PET-MAD, first guess at the structure, which DFT may not use (8 atoms): 13 s on 4 vCPUs (AMD EPYC).", "r²SCAN single point, 5 runs (8 atoms): from 4 s (363 k-points, light settings) to 15 s (1,024 k-points) on 4 vCPUs, summing to 43 s.", "r²SCAN relaxation (8 atoms, 432 k-points, 6 steps): 16 s on 4 vCPUs (Intel Xeon).", "r²SCAN single point with band energies (8 atoms, 441 k-points, bands at 164 k-points): 18 s on 4 vCPUs (Intel Xeon).", "Together these used 6.0 vCPU-minutes."]}}